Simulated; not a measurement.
{"title": "Diffusion of Na through ZrSi₂, by Si vacancies", "series": ["Guests in ZrSi₂, on the Si site", "Na in silicides, on a non-metal's site"], "method": "Plane-wave PAW DFT in our DFT code, in a neutral periodic cell of the ideal crystal, of fixed size, at 0 K, with no zero-point energy or spin–orbit coupling. The learned potential PET-MAD-S 1.6 proposed starting structures, and gives none of the values. r²SCAN relaxed them with quicker settings: a 2×2×2 k-mesh, a smearing of 0.2 eV, coarser grids, larger cores for a host's late metals, and plane waves that fade out around 390 eV. r²SCAN's energies are single points at those structures, on a 5×5×5 mesh (interpolated from a coarser one) with that cutoff at 390 eV and a search for lower electronic and magnetic states, and are extrapolated from a smearing of 0.1 eV to none. PBEsol, RPBE and optB86b-vdW gave single points on the coarse mesh, with spin only where r²SCAN has moments and with those structures stretched to each one's own lattice, and take r²SCAN's correction for the mesh.", "search": "The potential found 31 forms and tried 85 paths between them. r²SCAN then made 22 relaxations, screened the saddles that could matter by single points, and made 7 climbing-image elastic bands, from bent starts. No saddle's vibrations were calculated. The search allows one vacancy, within 5.1 Å of the guest, and at most one host atom on a wrong site, so it leaves out clusters of vacancies. This is diffusion through the perfect lattice, while in a real film grain boundaries are often much faster.", "definitions": "The migration barrier is the highest saddle of the lowest path found on which the guest can travel without end, over the defect's lowest form. The pair has to travel as a whole, so the vacancy must also get round the guest, or leave it and come back. A binding energy is positive where the two attract. The activation energies are the highest saddle over the lone guest on its site, with and without the cost of making the vacancy, and hold at low temperature while few guests are paired. But where a vacancy costs less than the binding energy, most guests on these sites are paired in equilibrium, so the one with equilibrium vacancies counts from the pair, and equals the migration barrier. Clusters aren't allowed for. A guest that prefers another sort of site has to pay that difference too. A removed host atom goes to a reservoir at either of two limits. Each is where the host meets that pure element (hexagonal close-packed Zr; diamond-cubic Si) or, if that comes first, where the other element's vacancies cost nothing. Each method has its own limits, which are named as in r²SCAN. These are outer bounds, which ignore antisites, the host's other compounds and any that the guest would form. A relaxation volume is by how much the defect would swell the crystal at a fixed shape (which the bulk modulus also assumes), and directions are on the conventional cell's three axes.", "known_errors": "Against measurements, the main method's activation energies with equilibrium vacancies, taken at a pure element's chemical potential or midway between the two and not at these records' narrower limits, were 51% off on average (2.25 eV, and at worst 101% too high, for Mo in MoSi₂) for 10 cases in TiC, ZrC, NbC, NiAl, MoSi₂, TiSi₂, CoSi₂ and TiN, and 9 were too high. That misses our mark for the values. The other functionals erred alike. The cell's size and the search's limits explain a part. The rest, which wasn't tested, is probably that real samples are off stoichiometry, and diffuse by clusters of defects or along boundaries. So diffusion in a real film may be many decades faster. The barrier wasn't checked apart from the other terms. In tests, a final mesh 1.6 times as dense moved 9 barriers by 0.01 eV on average (0.4% of their size, and 0.03 eV at most), and 21 vacancies' formation energies by 0.03 eV on average (1.4% of their size, and 0.13 eV at most). Cells of twice the size moved 14 barriers by 0.09 eV on average (3.0% of their size, and 0.39 eV at most), and 12 vacancies' formation energies by 0.07 eV on average (2.3% of their size, and 0.29 eV at most). VASP in our DFT code's place moved 7 barriers by 0.01 eV on average (0.3% of their size, and 0.02 eV at most), and 4 vacancies' formation energies by 0.01 eV on average (0.3% of their size, and 0.02 eV at most). The search can miss a lower path or form. Of 53 routes that a test searched again, twice as hard and with other potentials, 4 ended with a saddle or a resting form over 0.1 eV lower, and 2 with one that much higher, by up to 23% of the barrier. Binding energies are less sure in proportion. The denser mesh moved 7 of them by 0.03 eV on average (9% of their size, and 0.06 eV at most), and the larger cells moved 10 by 0.04 eV (10%, and 0.14 eV at most).", "host": {"name": "ZrSi₂", "structure": "ZrSi₂ type (C49)", "space_group": "Cmcm (63)", "r²SCAN lattice constants, Å": [3.688, 14.868, 3.666], "r²SCAN bulk modulus, GPa": 133, "supercell": "120 sites, at least 13.93 Å from their images", "formation energy, eV per atom": {"r²SCAN": -0.66, "PBEsol": -0.76, "RPBE": -0.63, "optB86b-vdW": -0.67}, "r²SCAN mean Bader charges, e": {"Zr": 1.44, "Si": -0.72}, "r²SCAN chemical potentials, in eV from the pure elements'": {"Zr-rich (where Si vacancies cost nothing)": {"Zr": -0.4, "Si": -0.79}, "Si-rich": {"Zr": -1.99, "Si": 0.0}}}, "values": {"migration barrier, eV": {"r²SCAN": 1.15, "PBEsol": 1.08, "RPBE": 1.06, "optB86b-vdW": 1.04}, "vacancy's formation energy, eV": {"against pure Si": {"r²SCAN": 0.79, "PBEsol": 1.18, "RPBE": 0.83, "optB86b-vdW": 1.02}, "Zr-rich (where Si vacancies cost nothing)": {"r²SCAN": 0.0, "PBEsol": 0.04, "RPBE": 0.0, "optB86b-vdW": 0.02}, "Si-rich": {"r²SCAN": 0.79, "PBEsol": 1.18, "RPBE": 0.83, "optB86b-vdW": 1.02}}, "activation energy with equilibrium vacancies, eV": {"Zr-rich (where Si vacancies cost nothing)": {"r²SCAN": 1.29, "PBEsol": 1.21, "RPBE": 1.11, "optB86b-vdW": 1.13}, "Si-rich": {"r²SCAN": 2.08, "PBEsol": 2.35, "RPBE": 1.94, "optB86b-vdW": 2.13}}, "binding energy of the lowest pair, eV": {"r²SCAN": -0.13, "PBEsol": -0.09, "RPBE": -0.06, "optB86b-vdW": -0.07}, "activation energy at a fixed concentration of vacancies, eV": {"r²SCAN": 1.29, "PBEsol": 1.17, "RPBE": 1.11, "optB86b-vdW": 1.11}, "the path's highest hop that moves the guest": {"in which": "an atom of Si moves 2.61 Å and the guest moves 1.28 Å", "its top over the lowest pair, eV": {"r²SCAN": 1.15, "PBEsol": 1.08, "RPBE": 1.06, "optB86b-vdW": 1.04}}, "directions": "That barrier is for travel along [1 0 0] or any equivalent. A vacancy that goes further than 5.1 Å from the guest wasn't tried, and might open more directions at that barrier.", "migration barrier within the (0 1 0) plane or any equivalent (an upper bound), eV": {"r²SCAN": 1.18, "PBEsol": 1.11, "RPBE": 1.08, "optB86b-vdW": 1.05}, "migration barrier in all three dimensions (an upper bound), eV": {"r²SCAN": 2.01, "PBEsol": 2.0, "RPBE": 1.97, "optB86b-vdW": 1.98}, "agreement": "r²SCAN, PBEsol, RPBE and optB86b-vdW put the migration barrier from 1.04 to 1.15 eV, a spread of 10% of r²SCAN's value."}, "rates": {"about": "Each is log₁₀ of a rate in s⁻¹, as ν exp(−E/kT) with that functional's energy. ν is 4.9 THz, the frequency in a sine-shaped well of the limiting hop's r²SCAN height, length and mass. That leaves out the entropy and the number of equivalent hops, which can add two or more decades, and an error of 0.1 eV is 0.75 decades at 400 °C.", "one pair's passages over the highest saddle": {"100 °C": {"r²SCAN": -2.9, "PBEsol": -1.9, "RPBE": -1.6, "optB86b-vdW": -1.3}, "400 °C": {"r²SCAN": 4.1, "PBEsol": 4.6, "RPBE": 4.8, "optB86b-vdW": 4.9}, "800 °C": {"r²SCAN": 7.3, "PBEsol": 7.6, "RPBE": 7.7, "optB86b-vdW": 7.8}}}, "the lowest form, in r²SCAN": {"form": "The guest lies off the sites, 1.28 Å from the nearest. Empty sites: Si (1.3 Å from the guest), Si (1.3 Å from the guest).", "guest's nearest atoms' distances, Å": {"Zr": [2.76, 2.76], "Si": [2.9, 2.91, 2.91, 2.92, 3.05, 3.05]}, "guest's Bader charge, e": 0.75, "guest's Bader volume, Å³": 8.3, "guest's moment, μB": 0.0, "relaxation volume, Å³": 4.7, "atoms around the guest (x y z from it, Å)": "Zr 1.03 -2.33 -1.06; Zr -1.06 2.33 1.04; Si -0.95 0.04 2.74; Si 0.92 -0.03 -2.76; Si 2.76 -0.04 -0.93; Si -2.78 0.05 0.91; Si -0.86 -2.80 0.85; Si 0.84 2.80 -0.87"}, "the highest saddle, in r²SCAN": {"on a hop in which": "an atom of Si moves 2.61 Å and the guest moves 1.28 Å", "guest's nearest atoms' distances, Å": {"Si": [2.71, 2.74, 2.85, 2.95, 3.18, 3.22, 3.42, 3.51], "Zr": [2.87, 2.88, 3.05, 3.09]}, "guest's Bader charge, e": 0.73, "guest's Bader volume, Å³": 7.8, "guest's moment, μB": 0.0, "relaxation volume, Å³": 6.7, "atoms around the guest (x y z from it, Å)": "Si 1.69 0.03 -2.11; Si -2.13 -0.02 1.72; Si 1.11 -0.21 2.61; Zr -0.28 -2.29 1.71; Zr 1.73 2.29 -0.27; Si -2.11 0.02 -2.06; Zr -0.23 -2.16 -2.14; Zr -2.15 2.21 -0.21; Si -0.19 2.74 1.61; Si 1.54 -2.82 -0.20; Si 3.42 0.04 -0.20"}, "path": {"about": "Energies here are r²SCAN's with the quicker settings, over form A, which is the lowest with the final ones. These hops can be repeated without end, and each round advances the guest by 1.84 Å along [1 0 0] on average.", "forms": {"A": {"energy, eV": 0.0, "form": "The guest lies off the sites, 1.28 Å from the nearest. Empty sites: Si (1.3 Å from the guest), Si (1.3 Å from the guest)."}, "B": {"energy, eV": 0.57, "form": "The guest is on a site of Si, 0.03 Å from its centre. Empty site: Si (3.7 Å from the guest)."}}, "hops": [{"from": "A", "to": "B", "in which": "an atom of Si moves 2.61 Å and the guest moves 1.28 Å", "top, eV": 1.15}, {"from": "B", "to": "A", "in which": "an atom of Si moves 2.61 Å and the guest moves 1.28 Å", "top, eV": 1.15}]}, "run_times": ["r²SCAN relaxation of the perfect supercell, in our DFT code (120 atoms): 83 s on 16 vCPUs (AMD EPYC).", "r²SCAN single points at the full cutoff, on the fine mesh with a search for lower electronic states, and on the coarse mesh, in our DFT code, 8 runs (119 to 120 atoms): 26 to 36 s each on one H100.", "single points in PBEsol, RPBE, optB86b-vdW, in our DFT code, 4 runs (119 to 120 atoms): 9 to 27 s each on one H100.", "relaxations of a reference crystal or molecule in each functional, in our DFT code, 8 runs (2 to 8 atoms): 5 to 55 s each on 8 vCPUs (AMD EPYC).", "a search for forms and paths with the learned potential PET-MAD-S 1.6, which only proposes structures (119 atoms): 934 s on 8 vCPUs (AMD EPYC).", "a stretch of the search for the lowest path, which is many r²SCAN relaxations and elastic bands, in our DFT code (119 atoms): 173 s on one H100.", "a search for single sites' forms with the learned potential PET-MAD-S 1.6, which only proposes structures, 2 runs (119 to 120 atoms): 140 to 481 s each on 4 vCPUs (AMD EPYC, Intel Xeon).", "r²SCAN relaxations of one site, in our DFT code, 2 runs (119 to 120 atoms): 125 to 427 s each on 8 vCPUs (AMD EPYC, AMD EPYC 9755)."]}